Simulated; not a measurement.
{"defect": "a vacancy of Si", "passivant": "H", "place": "2.3 Å into the 4H-SiC from interface 1, 4H-SiC(11-20) under SiO₂", "stack": "SiO₂ on 4H-SiC(11-20)", "series": ["H at one Si vacancy (at Si139, a vacancy of Si) in a stack of SiO₂ on 4H-SiC(11-20), by the number of passivating atoms"], "model": "The clean cell has 247 atoms and is 10.7 × 10.1 Å in the plane. It repeats 15 Å of 4H-SiC and 11 Å of amorphous SiO₂, with no vacuum. In the plane the 4H-SiC has r²SCAN's lattice constant (a = 3.078 Å). The film is one small, fully bonded network of about 2.2 g/cm³, which stands in for the glass. Interface 1 has seven Si–O, four C–Si and three C–O bonds to the film. Interface 2 has seven Si–O, five C–Si and two C–O bonds to the film. The cell is one of 48 networks that were annealed by switching bonds under a model of springs, with four H atoms on chosen sorts of site. The learned potential PET-MAD relaxed the lowest, and r²SCAN chose among eight for a low energy, a clean gap, a small field in the channel and a usual density. The cell was aged until 47 anneals and pushes with PET-MAD proposed nothing that r²SCAN put 0.01 eV lower. r²SCAN then relaxed its atoms and its period. A real interface has many local structures, and this is only one.", "method": "Plane-wave PAW DFT in our DFT code, with waves that fade out about a cutoff of 510 eV and end at 561, the one k-point (¼, ¼, ¼) and 0.01 eV of Gaussian smearing. The meta-GGA r²SCAN and the screened hybrid HSE06 each relaxed all the atoms, at a fixed lattice. The learned potential PET-MAD, which knows no charge, relaxed 84 starts of the bare defect and 46 with the passivant, and proposed their forms. Rough neutral single points, and then the relaxed states' orbitals, suggested which charges could be stable with the Fermi level between about -0.2 and 3.4 eV on HSE06's scale below. No charge past ±4 was tried, nor past ±2 in a cell that differs from the clean one only by an O atom or an added H. r²SCAN relaxed the likeliest forms, and any that were built by rule, with the charge +4, +2, +1, 0, −1, −2, −3 or −4 when bare and +3, +2, +1, 0, −1, −2 or −3 with the passivant. In each charge that the bare defect or the passivated one held, it also relaxed any new form among the lowest two that another learned potential found from those forms and 32 or more distortions. For the bare and the passivated defect that search had two rounds, whose starts and forms are counted together, repeats included. The second had more and other distortions, and handed up to twice as many forms to r²SCAN. HSE06 relaxed the lowest of them, and further starts. Each charge's lowest state was then solved again with a free spin and a search for lower electronic states. A charge counts only if it stays at the defect, and its periodic images are removed by this study's own solution of Komsa and Pasquarello's model for layered dielectrics. The single points are only of the charges that HSE06 holds. So small a cell can't show a shallow level. A layer's band edges are calculated apart, in the same functional on a k-mesh, and lined up by the potential at its inner atoms. They are the bulk material's, and lack a thin layer's confinement, though a monolayer's are those of the lone sheet. A crystal's have r²SCAN's shift from spin–orbit coupling, which nothing else has, and a glass's lie in the tails of its bands. No energy has vibrations or temperature.", "known_errors": "Against 10 measured activation energies of H₂'s reaction with dangling bonds and of the H's loss, with zero-point terms, HSE06 was 0.35 eV off on average (16% of their size). That missed our marks, but beat predicting no change between like cases. The others' mean misses were: HISS 0.36 eV (17%), r²SCAN 0.39 eV (18%). At the Si and Ge of a channel, its barriers counted from H₂ in the gas were on average 0.33 eV too low (21%), and its energies to free an H atom 0.48 eV too high (18%). Some of the measured barriers count from H₂ dissolved in the oxide, which could move that first error by 0.1 eV (6%) either way. Those are all in Si, SiGe, SiC or SiO₂, and no other material's, passivant's or step's energy was checked. r²SCAN's anharmonic X–H stretches were on average 2.6% from 12 measured ones, some of them on free surfaces. That failed our check, as it did no better between like cases than predicting no change. Against 10 measured levels of dangling bonds at Si and SiC under SiO₂, HSE06 was 0.58 eV off on average (28% of the gap). That failed our check, as it did no better between like cases than predicting no change. On Si its +1/0 levels were on average 0.31 eV too low (28%), and its 0/−1 levels 0.13 eV too high (12%). On SiC those of a C adatom over a second-layer C, which may not be the measured centre, were 2.01 eV too high (62%). On the hollow site, which was tried afterwards, its +1/0 level was 0.43 eV too low (13%), and its 0/−1 level 0.92 eV too high (28%). Against 46 measured levels of main-group defects in bulk crystals, placed in the middle of such stacks' channels, HSE06 gave a value for 43, and was 0.13 eV off on average (7% of the gap). That missed our marks, but beat predicting no change between like cases. Against 24 measured levels of transition metals placed likewise, HSE06 was 0.18 eV off on average (13% of the gap). That passed our check. Against 9 measured levels in insulators, which are less surely assigned, HSE06 gave a value for 7, and was 0.54 eV off on average (8% of the insulator's calculated gap), mostly too low. That missed our marks, but beat predicting no change between like cases. Against 36 measured valence offsets at insulators, HSE06 was 0.73 eV off on average (36% of their size), mostly too low. That missed our marks, but beat predicting no change between like cases. HSE06's isotropic hyperfine couplings were a median of 22% from 9 measured ones. That missed our marks, but beat predicting no change between like cases. A 4×4 k-mesh moved r²SCAN's formation energies of seven defects by up to 0.03 eV (about 1%) in a stack on Si that is 12 Å wide, and a Si vacancy's by 0.18 eV (about 5%) in one of 11 Å. The search for forms had one round unless the method says two, and it can miss a lower one, above all in a glass. After one round, a harder search put some charge over 0.1 eV lower in r²SCAN in 18 of 70 random defects, by 0.55 eV on average (19% of those formation energies) and up to 1.3. After two, a third round did so in 8 of 50 others, by 0.47 eV on average (23% of those formation energies) and up to 1.0. A state with fewer than two unpaired electrons had our DFT code's light search for lower electronic states, and its standard one lowered none of 180 such states. In 139 defects, VASP's r²SCAN levels on the same structures differed by 0.02 eV on average (0.8% of the first layer's HSE06 gap). In 73 cases drawn at random, a wider search from another seed found a passivated form over 0.1 eV lower in r²SCAN for 21, by up to 3.44 eV (74% of its binding energy). In 69 cases, VASP's r²SCAN binding energy on the same structures differed by 0.03 eV on average (0.5%).", "notes": ["In HSE06's charge +2 the passivant has left the vacancy's neighbours, and bonds only to O205. The stack's own C130 lies within 1.2 Å of the vacant site, so that charge's energies and levels aren't those of an open vacancy.", "In HSE06's charge +1 the passivant has left the vacancy's neighbours, and bonds only to O205. The stack's own C130 lies within 1.2 Å of the vacant site, so that charge's energies and levels aren't those of an open vacancy.", "In HSE06's charge 0 the passivant has left the vacancy's neighbours, and bonds only to O205. The stack's own C130 lies within 1.2 Å of the vacant site, so that charge's energies and levels aren't those of an open vacancy.", "The lone interstitial: In HSE06's charge +1 it brings the new bonds Si85–H248 and C104–H248. In HSE06's charge −1 it brings the new bonds Si89–H248, Si101–H248, Si103–H248 and Si121–H248.", "Bare: In HSE06's charge +2, +1, 0 and −1 a neighbouring C has moved into the vacant site and left its own, which makes another defect. So a level between such a charge and another joins two different defects.", "Bare: In charge −1 the atoms ended in different forms in HSE06 and r²SCAN, so part of their difference is one of structure.", "Bare: In HSE06's charge +2 and +1 the defect's rebonding has left Si145 short of a bond, about 4 Å away and 0.3 Å into the 4H-SiC from interface 1, 4H-SiC(11-20) under SiO₂. A carrier on such an atom counts as staying at the defect, but the place given and the model of the images don't follow it there. ", "Bare: HSE06's charge 0 has opposed spins, and is a broken-symmetry state.", "Bare: In r²SCAN charge −1 has another spin than in HSE06.", "With the passivant: In HSE06's charge +2, +1 and 0 a neighbouring C has moved into the vacant site and left its own, which makes another defect. So a level between such a charge and another joins two different defects.", "With the passivant: In HSE06's charge +2, +1 and 0 the defect's rebonding has left Si129 short of a bond, about 3 Å away and 2.4 Å into the 4H-SiC from interface 1, 4H-SiC(11-20) under SiO₂. In HSE06's charge +2, +1 and 0 the defect's rebonding has left Si145 short of a bond, about 3 Å away and 0.8 Å into the 4H-SiC from interface 1, 4H-SiC(11-20) under SiO₂. In HSE06's charge +2 the defect's rebonding has left C148 short of a bond, about 4 Å away and 1.0 Å into the 4H-SiC from interface 1, 4H-SiC(11-20) under SiO₂. In charge +2 an unpaired electron is centred there. In HSE06's charge +1 and 0 the defect's rebonding has left Si113 short of a bond, about 3 Å away and 3.6 Å into the 4H-SiC from interface 1, 4H-SiC(11-20) under SiO₂. A carrier on such an atom counts as staying at the defect, but the place given and the model of the images don't follow it there. ", "With the passivant: In charge +2 it lies 0.3 Å into the amorphous SiO₂ from interface 1, 4H-SiC(11-20) under SiO₂.", "With the passivant: In charge +1 it lies 0.5 Å into the 4H-SiC from interface 1, 4H-SiC(11-20) under SiO₂.", "With the passivant: In charge 0 it lies 0.5 Å into the 4H-SiC from interface 1, 4H-SiC(11-20) under SiO₂.", "The interstitial H that some binding energies count from isn't at the named place in every charge. In HSE06 its charge −1 lies 5.3 Å into the 4H-SiC."], "conventions": "Edges, levels and orbitals count from each functional's own valence edge of 4H-SiC, where that layer comes nearest to the bare defect, though a lone interstitial inside that layer counts from the edge at its own place. A built-in field makes that edge vary with depth, which moves any energy that changes the charge. A binding energy is what it takes to remove the passivant, and a reaction energy is negative where passivation gives energy off. An energy at an edge or at mid-gap has the Fermi level there in 4H-SiC, and each defect in its lowest held charge. Atoms keep their numbers in the clean stack, added ones follow those, and z runs across the layers. Each near atom is at its periodic image nearest the defect, so a bond may cross the cell's edge. An IAO charge is an atom's charge in our DFT code's intrinsic atomic orbitals.", "band_edges_eV": {"HSE06": {"4H-SiC": {"valence": 0.0, "conduction": 3.13}, "amorphous SiO₂": {"valence": -2.4, "conduction": 5.07}}, "HISS": {"4H-SiC": {"valence": 0.0, "conduction": 3.67}, "amorphous SiO₂": {"valence": -2.72, "conduction": 5.82}}, "TASK": {"4H-SiC": {"valence": 0.0, "conduction": 2.96}, "amorphous SiO₂": {"valence": -2.22, "conduction": 6.28}}, "r²SCAN": {"4H-SiC": {"valence": 0.0, "conduction": 2.6}, "amorphous SiO₂": {"valence": -1.99, "conduction": 4.37}}, "G₀W₀ from HSE06, in the bulk crystal, on HSE06's scale, with no like correction to the defect's levels": {"known_error": "G₀W₀'s edges aren't shown to be better than the hybrids'. It has no vertex terms or vibrations, its gap of Si is 1.41 eV, or 26% over the 1.12 measured at room temperature, and a start from r²SCAN made seven crystals' gaps 6 to 15% narrower.", "4H-SiC": {"valence": -0.68, "conduction": 3.01}}}, "binding_energy_eV": {"against a free H atom": {"with both in charge +2": {"HSE06": 2.89, "HISS": 3.06, "r²SCAN": 3.1}, "with both in charge +1": {"HSE06": 3.44, "HISS": 3.4, "r²SCAN": 3.62}, "with both in charge 0": {"HSE06": 3.72, "HISS": 3.81, "r²SCAN": 3.89}, "with both in charge −1": {"HSE06": 3.85, "HISS": 4.21, "r²SCAN": 4.09}, "with both in charge −2": {"HSE06": 4.32, "HISS": 4.38, "r²SCAN": 4.23}, "with both in charge −3": {"HSE06": 4.37, "HISS": 4.43, "r²SCAN": 4.27}, "at the valence edge": {"HSE06": 2.89, "HISS": 3.06, "r²SCAN": 3.1}, "at mid-gap": {"HSE06": 3.44, "HISS": 3.48, "r²SCAN": 3.7}, "at the conduction edge": {"HSE06": 4.37, "HISS": 4.43, "r²SCAN": 4.23}}, "against interstitial H, as found at one place 6.8 Å into the 4H-SiC": {"at the valence edge, where HSE06 gives that the charge +1": {"r²SCAN": 1.8}, "at mid-gap, where HSE06 gives that the charge +1": {"HSE06": 3.33, "r²SCAN": 3.7}, "at the conduction edge, where HSE06 gives that the charge −1": {"HSE06": 3.2, "r²SCAN": 3.13}}}, "reaction_energy_at_mid-gap_eV": {"exchanging atoms with H₂ molecules": {"HSE06": -1.17, "HISS": -1.21, "r²SCAN": -1.37}}, "effect on the gap of 4H-SiC": {"bare, it has a deep level in the gap; with the passivant, it has a deep level in the gap, but in charge +2, +1 and 0 the passivant has left the vacancy": ["HSE06", "HISS", "TASK", "r²SCAN"]}, "lowest_held_charges_as_the_Fermi_level_rises_through_that_gap": {"bare": {"HSE06": ["+2", "+1", "0", "−1", "−2", "−3"], "HISS": ["+2", "+1", "0", "−1", "−2", "−3"], "TASK": ["+2", "+1", "0", "−2", "−3"], "r²SCAN": ["+2", "+1", "0", "−1", "−2"]}, "passivated": {"HSE06": ["+2", "+1", "0", "−1", "−2", "−3"], "HISS": ["+2", "+1", "0", "−1", "−2", "−3"], "TASK": ["+2", "+1", "0", "−1", "−2", "−3"], "r²SCAN": ["+2", "+1", "0", "−1", "−2"]}}, "charge_transition_levels_eV": {"bare": {"+2/+1": {"HSE06": 1.1, "HISS": 1.26, "TASK": 0.84, "r²SCAN": 0.74}, "+1/0": {"HSE06": 1.86, "HISS": 2.17, "TASK": 1.69, "r²SCAN": 1.49}, "0/−1": {"HSE06": 2.46, "HISS": 2.89, "TASK": 2.21, "r²SCAN": 1.82}, "−1/−2": {"HSE06": 2.92, "HISS": 3.02, "TASK": 1.37, "r²SCAN": 2.23}, "−2/−3": {"HSE06": 3.1, "HISS": 3.61, "TASK": 2.78, "r²SCAN": 2.7}}, "passivated": {"+2/+1": {"HSE06": 0.55, "HISS": 0.93, "TASK": 0.23, "r²SCAN": 0.23}, "+1/0": {"HSE06": 1.58, "HISS": 1.76, "TASK": 1.37, "r²SCAN": 1.21}, "0/−1": {"HSE06": 2.33, "HISS": 2.48, "TASK": 1.69, "r²SCAN": 1.62}, "−1/−2": {"HSE06": 2.45, "HISS": 2.86, "TASK": 2.04, "r²SCAN": 2.08}, "−2/−3": {"HSE06": 3.04, "HISS": 3.56, "TASK": 2.76, "r²SCAN": 2.66}}}, "agreement_of_the_functionals": {"spread_of_the_binding_energy_at_mid-gap": "0.26 eV, or 8% of HSE06's binding energy", "all_give_the_reaction_with_the_elements_one_sign": true}, "bare_at_mid-gap_in_HSE06": [{"charge": "+1", "net_spin_moment_mu_B": 1, "atoms": [{"atom": "C158", "bonds_angstrom": {"C130": 1.533, "Si185": 1.869, "Si157": 1.907, "Si151": 1.915}, "bond_angles_degrees": [101.7, 105.9, 105.9, 108.4, 113.8, 119.7], "iao_charge": -0.85, "iao_charge_in_the_clean_stack": -1.15}, {"atom": "C140", "bonds_angstrom": {"C130": 1.566, "Si159": 1.9, "Si127": 1.913, "Si133": 1.967}, "bond_angles_degrees": [103.5, 105.5, 105.9, 105.9, 109.0, 125.5], "iao_charge": -0.77, "iao_charge_in_the_clean_stack": -1.09}, {"atom": "C126", "bonds_angstrom": {"C130": 1.55, "Si119": 1.901, "Si107": 1.908, "Si125": 1.946}, "bond_angles_degrees": [101.1, 104.0, 105.2, 106.9, 117.3, 121.0], "iao_charge": -0.76, "iao_charge_in_the_clean_stack": -1.06}, {"atom": "C130", "bonds_angstrom": {"C158": 1.533, "C126": 1.55, "C140": 1.566}, "bond_angles_degrees": [117.0, 117.2, 122.9], "iao_charge": -0.04, "iao_charge_in_the_clean_stack": -1.07}, {"atom": "Si113", "bonds_angstrom": {"C118": 1.875, "C98": 1.875, "C114": 1.932}, "bond_angles_degrees": [105.9, 106.9, 110.8], "iao_charge": 0.72, "iao_charge_in_the_clean_stack": 1.05}, {"atom": "Si129", "bonds_angstrom": {"C136": 1.845, "C116": 1.886, "C148": 1.961}, "bond_angles_degrees": [103.7, 106.8, 109.9], "iao_charge": 0.75, "iao_charge_in_the_clean_stack": 1.04}, {"atom": "Si145", "bonds_angstrom": {"O242": 1.57, "C146": 1.799, "C150": 1.82}, "bond_angles_degrees": [109.5, 125.2, 125.2], "iao_charge": 1.39, "iao_charge_in_the_clean_stack": 1.3}], "distances_across_the_defect_angstrom": {"C158–C130": 1.53, "C126–C130": 1.55, "C140–C130": 1.57, "C158–C126": 2.63, "C158–C140": 2.64, "C140–C126": 2.74}, "new_bonds_angstrom": {"C126–C130": 1.55, "C130–C140": 1.57, "C130–C158": 1.53}, "broken_bonds_angstrom": {"Si113–C130": 3.4, "Si129–C130": 3.45, "C130–Si145": 4.0}, "largest_move_of_a_host_atom_angstrom": {"within 5 Å": 2.39, "beyond": 0.15}, "hirshfeld_spins": {"C130": 0.47}, "hyperfine_couplings_MHz": [{"atom": "C130", "isotope": "C-13", "isotropic": 120.0, "principal_values": [56.7, 56.9, 246.4]}, {"atom": "Si151", "isotope": "Si-29", "isotropic": -91.0, "principal_values": [-102.4, -85.8, -84.9]}, {"atom": "Si119", "isotope": "Si-29", "isotropic": -85.3, "principal_values": [-94.7, -81.4, -79.7]}, {"atom": "C140", "isotope": "C-13", "isotropic": -25.2, "principal_values": [-27.1, -25.2, -23.3]}], "localised_orbitals": [{"eV": 0.9, "spin": "up", "filling": 1.0, "share_on_the_near_atoms": 0.78, "largest_shares": {"C130": 0.35, "C126": 0.07, "C158": 0.06}}, {"eV": 2.88, "spin": "down", "filling": 0.0, "share_on_the_near_atoms": 0.69, "largest_shares": {"C130": 0.31, "Si151": 0.05}}], "included_correction_for_periodic_images_eV": 0.09}], "passivated_in_HSE06": [{"charge": "+2", "net_spin_moment_mu_B": 1, "atoms": [{"atom": "H248", "bonds_angstrom": {"O205": 0.961}, "iao_charge": 0.42}, {"atom": "C158", "bonds_angstrom": {"C130": 1.492, "Si185": 1.892, "Si157": 1.934, "Si151": 1.968}, "bond_angles_degrees": [101.2, 104.6, 105.6, 105.8, 116.0, 121.8], "iao_charge": -0.83, "iao_charge_in_the_clean_stack": -1.15}, {"atom": "C140", "bonds_angstrom": {"C130": 1.534, "Si159": 1.929, "Si127": 1.932, "Si133": 2.004}, "bond_angles_degrees": [101.5, 105.1, 105.3, 107.6, 109.8, 125.8], "iao_charge": -0.77, "iao_charge_in_the_clean_stack": -1.09}, {"atom": "C126", "bonds_angstrom": {"C130": 1.492, "Si107": 1.947, "Si119": 1.974, "Si125": 1.985}, "bond_angles_degrees": [100.8, 103.1, 104.0, 104.6, 119.4, 122.3], "iao_charge": -0.71, "iao_charge_in_the_clean_stack": -1.06}, {"atom": "C130", "bonds_angstrom": {"C158": 1.492, "C126": 1.492, "C140": 1.534}, "bond_angles_degrees": [117.0, 118.5, 122.3], "iao_charge": 0.17, "iao_charge_in_the_clean_stack": -1.07}, {"atom": "C148", "bonds_angstrom": {"Si157": 1.832, "Si129": 1.843, "Si147": 1.893}, "bond_angles_degrees": [112.8, 113.9, 117.8], "iao_charge": -0.82, "iao_charge_in_the_clean_stack": -0.6}, {"atom": "Si113", "bonds_angstrom": {"C98": 1.865, "C118": 1.872, "C114": 1.925}, "bond_angles_degrees": [106.5, 107.5, 112.4], "iao_charge": 0.73, "iao_charge_in_the_clean_stack": 1.05}, {"atom": "Si129", "bonds_angstrom": {"C136": 1.834, "C148": 1.843, "C116": 1.861}, "bond_angles_degrees": [99.1, 108.8, 111.0], "iao_charge": 0.8, "iao_charge_in_the_clean_stack": 1.04}], "distances_across_the_defect_angstrom": {"C158–C130": 1.49, "C126–C130": 1.49, "C140–C130": 1.53, "C158–C126": 2.56, "C158–C140": 2.58, "C140–C126": 2.65}, "new_bonds_angstrom": {"C126–C130": 1.49, "C130–C140": 1.53, "C130–C158": 1.49, "O205–H248": 0.96}, "broken_bonds_angstrom": {"Si113–C130": 3.42, "Si129–C130": 3.48, "C130–Si145": 4.03, "C148–O205": 3.03}, "largest_move_of_a_host_atom_angstrom": {"within 5 Å": 2.37, "beyond": 0.39}, "hirshfeld_spins": {"C148": 0.61}, "hyperfine_couplings_MHz": [{"atom": "C148", "isotope": "C-13", "isotropic": 107.2, "principal_values": [41.0, 41.6, 239.0]}, {"atom": "Si129", "isotope": "Si-29", "isotropic": 40.1, "principal_values": [37.5, 39.4, 43.2]}, {"atom": "C116", "isotope": "C-13", "isotropic": 25.4, "principal_values": [18.8, 19.0, 38.6]}, {"atom": "Si157", "isotope": "Si-29", "isotropic": 35.2, "principal_values": [33.6, 35.1, 36.8]}], "localised_orbitals": [{"eV": 1.15, "spin": "down", "filling": 0.0, "share_on_the_near_atoms": 0.78, "largest_shares": {"C148": 0.3, "C130": 0.15}}, {"eV": 1.34, "spin": "up", "filling": 0.0, "share_on_the_near_atoms": 0.76, "largest_shares": {"C130": 0.34, "C126": 0.07, "C158": 0.06}}, {"eV": 1.5, "spin": "down", "filling": 0.0, "share_on_the_near_atoms": 0.77, "largest_shares": {"C148": 0.23, "C130": 0.2, "C126": 0.04, "C158": 0.04}}], "included_correction_for_periodic_images_eV": 0.32}, {"charge": "+1", "net_spin_moment_mu_B": 0, "atoms": [{"atom": "H248", "bonds_angstrom": {"O205": 0.97}, "iao_charge": 0.39}, {"atom": "C158", "bonds_angstrom": {"C130": 1.484, "Si185": 1.893, "Si157": 1.966, "Si151": 1.97}, "bond_angles_degrees": [101.2, 104.2, 104.8, 106.2, 115.4, 123.0], "iao_charge": -0.82, "iao_charge_in_the_clean_stack": -1.15}, {"atom": "C140", "bonds_angstrom": {"C130": 1.537, "Si127": 1.921, "Si159": 1.93, "Si133": 2.016}, "bond_angles_degrees": [101.6, 104.7, 105.3, 108.0, 109.3, 126.1], "iao_charge": -0.77, "iao_charge_in_the_clean_stack": -1.09}, {"atom": "C126", "bonds_angstrom": {"C130": 1.499, "Si107": 1.932, "Si119": 1.962, "Si125": 1.98}, "bond_angles_degrees": [100.9, 103.1, 105.0, 105.2, 118.8, 121.4], "iao_charge": -0.72, "iao_charge_in_the_clean_stack": -1.06}, {"atom": "C130", "bonds_angstrom": {"C158": 1.484, "C126": 1.499, "C140": 1.537}, "bond_angles_degrees": [117.9, 118.1, 121.7], "iao_charge": 0.17, "iao_charge_in_the_clean_stack": -1.07}, {"atom": "Si113", "bonds_angstrom": {"C118": 1.876, "C114": 1.899, "C98": 1.905}, "bond_angles_degrees": [105.3, 108.3, 110.5], "iao_charge": 0.66, "iao_charge_in_the_clean_stack": 1.05}, {"atom": "Si129", "bonds_angstrom": {"C148": 1.746, "C136": 1.809, "C116": 1.829}, "bond_angles_degrees": [113.1, 113.7, 118.0], "iao_charge": 1.03, "iao_charge_in_the_clean_stack": 1.04}, {"atom": "Si145", "bonds_angstrom": {"O242": 1.603, "C146": 1.842, "C150": 1.856}, "bond_angles_degrees": [106.9, 120.5, 121.8], "iao_charge": 1.18, "iao_charge_in_the_clean_stack": 1.3}], "distances_across_the_defect_angstrom": {"C158–C130": 1.48, "C126–C130": 1.5, "C140–C130": 1.54, "C158–C126": 2.56, "C158–C140": 2.59, "C140–C126": 2.65}, "new_bonds_angstrom": {"C126–C130": 1.5, "C130–C140": 1.54, "C130–C158": 1.48, "O205–H248": 0.97}, "broken_bonds_angstrom": {"Si113–C130": 3.41, "Si129–C130": 3.67, "C130–Si145": 3.74, "C148–O205": 2.93}, "largest_move_of_a_host_atom_angstrom": {"within 5 Å": 2.37, "beyond": 0.74}, "localised_orbitals": [{"eV": -0.28, "spin": "both", "filling": 1.0, "share_on_the_near_atoms": 0.62, "largest_shares": {"C148": 0.42}}, {"eV": 1.8, "spin": "both", "filling": 0.0, "share_on_the_near_atoms": 0.66, "largest_shares": {"C130": 0.33, "C126": 0.06, "C158": 0.06, "Si151": 0.05}}], "included_correction_for_periodic_images_eV": 0.05, "near_atoms_angstrom": {"C148": [0.2, -1.7, -0.32], "O242": [1.03, 1.15, 0.83], "Si157": [-1.44, -0.95, -0.32], "C158": [-1.43, 1.01, -0.55], "Si185": [-0.52, 1.67, 0.97], "H248": [0.65, -1.49, 1.71], "Si129": [1.09, -1.28, -1.76], "O197": [-2.06, -1.14, 1.19], "C130": [-1.09, 1.67, -1.83], "Si145": [2.23, 1.62, -0.12], "Si189": [-1.2, -0.63, 2.49], "O205": [0.25, -1.33, 2.58], "H162": [2.96, -1.65, 0.92], "Si147": [0.14, -3.52, -0.23], "C126": [-1.48, 0.98, -3.1], "Si151": [-3.29, 1.6, -0.29], "C116": [0.19, -1.64, -3.32], "C140": [-0.73, 3.16, -1.8], "Si125": [-1.57, -1.0, -3.22], "C136": [2.84, -1.73, -1.84], "C150": [3.87, 0.74, -0.13], "Si113": [2.03, 1.45, -3.17], "C146": [2.16, 3.46, -0.21], "Si159": [-1.55, 3.99, -0.26], "Si133": [1.13, 3.94, -1.73], "O198": [0.67, -4.32, 1.11], "C98": [1.11, 0.85, -4.72], "Si119": [-3.36, 1.52, -3.26], "Si107": [-0.65, 1.53, -4.76], "C118": [3.8, 0.82, -3.25], "C114": [2.0, 3.35, -3.26], "Si127": [-1.55, 4.0, -3.32]}}, {"charge": "0", "net_spin_moment_mu_B": 1, "atoms": [{"atom": "H248", "bonds_angstrom": {"O205": 0.971}, "iao_charge": 0.39}, {"atom": "C158", "bonds_angstrom": {"C130": 1.531, "Si185": 1.863, "Si151": 1.906, "Si157": 1.929}, "bond_angles_degrees": [101.8, 104.9, 106.5, 108.1, 112.9, 121.7], "iao_charge": -0.86, "iao_charge_in_the_clean_stack": -1.15}, {"atom": "C140", "bonds_angstrom": {"C130": 1.573, "Si127": 1.899, "Si159": 1.905, "Si133": 1.977}, "bond_angles_degrees": [102.9, 105.1, 105.8, 107.1, 108.5, 125.7], "iao_charge": -0.78, "iao_charge_in_the_clean_stack": -1.09}, {"atom": "C126", "bonds_angstrom": {"C130": 1.546, "Si119": 1.898, "Si107": 1.898, "Si125": 1.942}, "bond_angles_degrees": [101.6, 105.0, 105.6, 107.3, 116.5, 119.6], "iao_charge": -0.76, "iao_charge_in_the_clean_stack": -1.06}, {"atom": "C130", "bonds_angstrom": {"C158": 1.531, "C126": 1.546, "C140": 1.573}, "bond_angles_degrees": [117.1, 117.9, 121.7], "iao_charge": -0.04, "iao_charge_in_the_clean_stack": -1.07}, {"atom": "Si113", "bonds_angstrom": {"C118": 1.878, "C114": 1.897, "C98": 1.933}, "bond_angles_degrees": [104.1, 106.2, 110.8], "iao_charge": 0.66, "iao_charge_in_the_clean_stack": 1.05}, {"atom": "Si129", "bonds_angstrom": {"C148": 1.735, "C136": 1.805, "C116": 1.821}, "bond_angles_degrees": [113.6, 115.5, 119.7], "iao_charge": 1.08, "iao_charge_in_the_clean_stack": 1.04}, {"atom": "Si145", "bonds_angstrom": {"O242": 1.611, "C146": 1.856, "C150": 1.871}, "bond_angles_degrees": [105.2, 118.5, 118.6], "iao_charge": 1.11, "iao_charge_in_the_clean_stack": 1.3}], "distances_across_the_defect_angstrom": {"C158–C130": 1.53, "C126–C130": 1.55, "C140–C130": 1.57, "C158–C126": 2.63, "C158–C140": 2.66, "C140–C126": 2.72}, "new_bonds_angstrom": {"C126–C130": 1.55, "C130–C140": 1.57, "C130–C158": 1.53, "O205–H248": 0.97}, "broken_bonds_angstrom": {"Si113–C130": 3.39, "Si129–C130": 3.71, "C130–Si145": 3.65, "C148–O205": 2.93}, "largest_move_of_a_host_atom_angstrom": {"within 5 Å": 2.36, "beyond": 0.73}, "hirshfeld_spins": {"C130": 0.46}, "hyperfine_couplings_MHz": [{"atom": "C130", "isotope": "C-13", "isotropic": 117.4, "principal_values": [56.1, 56.2, 240.0]}, {"atom": "Si151", "isotope": "Si-29", "isotropic": -104.8, "principal_values": [-117.3, -99.1, -98.1]}, {"atom": "Si119", "isotope": "Si-29", "isotropic": -83.2, "principal_values": [-92.9, -79.2, -77.5]}, {"atom": "C140", "isotope": "C-13", "isotropic": -23.7, "principal_values": [-25.7, -23.7, -21.8]}], "localised_orbitals": [{"eV": 0.13, "spin": "up", "filling": 1.0, "share_on_the_near_atoms": 0.67, "largest_shares": {"C148": 0.46}}, {"eV": 0.15, "spin": "down", "filling": 1.0, "share_on_the_near_atoms": 0.66, "largest_shares": {"C148": 0.45}}, {"eV": 1.34, "spin": "up", "filling": 1.0, "share_on_the_near_atoms": 0.67, "largest_shares": {"C130": 0.34, "C158": 0.07, "C126": 0.07}}, {"eV": 3.36, "spin": "down", "filling": 0.0, "share_on_the_near_atoms": 0.49, "largest_shares": {"C130": 0.25, "Si129": 0.07, "Si151": 0.04, "Si119": 0.04}}], "included_correction_for_periodic_images_eV": 0.0}, {"charge": "−1", "net_spin_moment_mu_B": 2, "atoms": [{"atom": "H248", "bonds_angstrom": {"C130": 1.097}, "iao_charge": 0.21}, {"atom": "C158", "bonds_angstrom": {"Si151": 1.818, "Si157": 1.833, "Si185": 1.834}, "bond_angles_degrees": [112.2, 113.1, 115.6], "iao_charge": -1.08, "iao_charge_in_the_clean_stack": -1.15}, {"atom": "C140", "bonds_angstrom": {"Si159": 1.837, "Si127": 1.845, "Si133": 1.848}, "bond_angles_degrees": [112.7, 114.7, 116.0], "iao_charge": -0.92, "iao_charge_in_the_clean_stack": -1.09}, {"atom": "C126", "bonds_angstrom": {"Si119": 1.82, "Si107": 1.831, "Si125": 1.833}, "bond_angles_degrees": [113.2, 113.5, 113.7], "iao_charge": -0.96, "iao_charge_in_the_clean_stack": -1.06}, {"atom": "C130", "bonds_angstrom": {"H248": 1.097, "Si113": 1.85, "Si129": 1.879, "Si145": 1.886}, "bond_angles_degrees": [104.5, 105.4, 105.9, 111.4, 113.4, 115.2], "iao_charge": -1.03, "iao_charge_in_the_clean_stack": -1.07}], "distances_across_the_defect_angstrom": {"C158–C126": 3.14, "C158–C140": 3.22, "C158–C130": 3.23, "C140–C130": 3.3, "C140–C126": 3.36, "C126–C130": 3.39}, "new_bonds_angstrom": {"C130–H248": 1.1}, "largest_move_of_a_host_atom_angstrom": {"within 5 Å": 0.16, "beyond": 0.05}, "hirshfeld_spins": {"C140": 0.52, "C126": 0.41, "C158": 0.37}, "hyperfine_couplings_MHz": [{"atom": "C140", "isotope": "C-13", "isotropic": 60.2, "principal_values": [30.9, 31.6, 118.1]}, {"atom": "C126", "isotope": "C-13", "isotropic": 67.7, "principal_values": [44.6, 45.1, 113.4]}, {"atom": "C158", "isotope": "C-13", "isotropic": 65.4, "principal_values": [44.5, 45.6, 106.0]}, {"atom": "Si133", "isotope": "Si-29", "isotropic": 15.2, "principal_values": [14.0, 15.3, 16.4]}], "localised_orbitals": [{"eV": 0.54, "spin": "up", "filling": 1.0, "share_on_the_near_atoms": 0.63, "largest_shares": {"C140": 0.31, "C158": 0.17, "C134": 0.06}}, {"eV": 0.68, "spin": "up", "filling": 1.0, "share_on_the_near_atoms": 0.7, "largest_shares": {"C126": 0.34, "C158": 0.21}}, {"eV": 1.04, "spin": "down", "filling": 1.0, "share_on_the_near_atoms": 0.73, "largest_shares": {"C158": 0.25, "C126": 0.18, "C140": 0.08, "H248": 0.06}}, {"eV": 2.76, "spin": "down", "filling": 0.0, "share_on_the_near_atoms": 0.78, "largest_shares": {"C126": 0.32, "C158": 0.25}}, {"eV": 2.94, "spin": "down", "filling": 0.0, "share_on_the_near_atoms": 0.77, "largest_shares": {"C140": 0.44, "C158": 0.07}}], "included_correction_for_periodic_images_eV": 0.09}, {"charge": "−2", "net_spin_moment_mu_B": 1, "atoms": [{"atom": "H248", "bonds_angstrom": {"C130": 1.103}, "iao_charge": 0.23}, {"atom": "C158", "bonds_angstrom": {"Si151": 1.775, "Si185": 1.785, "Si157": 1.8}, "bond_angles_degrees": [112.9, 113.6, 116.4], "iao_charge": -1.26, "iao_charge_in_the_clean_stack": -1.15}, {"atom": "C140", "bonds_angstrom": {"Si159": 1.841, "Si133": 1.842, "Si127": 1.848}, "bond_angles_degrees": [113.7, 115.1, 116.8], "iao_charge": -0.87, "iao_charge_in_the_clean_stack": -1.09}, {"atom": "C126", "bonds_angstrom": {"Si107": 1.774, "Si119": 1.788, "Si125": 1.798}, "bond_angles_degrees": [111.4, 113.6, 114.0], "iao_charge": -1.19, "iao_charge_in_the_clean_stack": -1.06}, {"atom": "C130", "bonds_angstrom": {"H248": 1.103, "Si113": 1.849, "Si129": 1.879, "Si145": 1.883}, "bond_angles_degrees": [103.1, 106.4, 106.9, 111.0, 113.5, 114.9], "iao_charge": -1.02, "iao_charge_in_the_clean_stack": -1.07}], "distances_across_the_defect_angstrom": {"C158–C126": 3.23, "C158–C130": 3.26, "C158–C140": 3.28, "C140–C130": 3.29, "C126–C130": 3.35, "C140–C126": 3.37}, "new_bonds_angstrom": {"C130–H248": 1.1}, "largest_move_of_a_host_atom_angstrom": {"within 5 Å": 0.19, "beyond": 0.11}, "hirshfeld_spins": {"C140": 0.56}, "hyperfine_couplings_MHz": [{"atom": "C140", "isotope": "C-13", "isotropic": 115.5, "principal_values": [52.2, 52.4, 241.9]}, {"atom": "Si133", "isotope": "Si-29", "isotropic": 34.1, "principal_values": [31.8, 33.9, 36.5]}, {"atom": "Si127", "isotope": "Si-29", "isotropic": 32.8, "principal_values": [31.8, 32.1, 34.5]}, {"atom": "Si159", "isotope": "Si-29", "isotropic": 32.1, "principal_values": [30.7, 32.4, 33.3]}], "localised_orbitals": [{"eV": 1.25, "spin": "down", "filling": 1.0, "share_on_the_near_atoms": 0.71, "largest_shares": {"C158": 0.27, "C126": 0.19, "H248": 0.05}}, {"eV": 1.47, "spin": "up", "filling": 1.0, "share_on_the_near_atoms": 0.74, "largest_shares": {"C158": 0.27, "C126": 0.16, "C140": 0.13}}, {"eV": 2.07, "spin": "up", "filling": 1.0, "share_on_the_near_atoms": 0.78, "largest_shares": {"C126": 0.33, "C158": 0.27}}, {"eV": 2.2, "spin": "down", "filling": 1.0, "share_on_the_near_atoms": 0.78, "largest_shares": {"C126": 0.31, "C158": 0.28}}, {"eV": 3.48, "spin": "down", "filling": 0.0, "share_on_the_near_atoms": 0.76, "largest_shares": {"C140": 0.49}}], "included_correction_for_periodic_images_eV": 0.34}, {"charge": "−3", "net_spin_moment_mu_B": 0, "atoms": [{"atom": "H248", "bonds_angstrom": {"C140": 1.104}, "iao_charge": 0.24}, {"atom": "C158", "bonds_angstrom": {"Si151": 1.764, "Si185": 1.784, "Si157": 1.786}, "bond_angles_degrees": [114.2, 114.4, 116.8], "iao_charge": -1.27, "iao_charge_in_the_clean_stack": -1.15}, {"atom": "C140", "bonds_angstrom": {"H248": 1.104, "Si159": 1.852, "Si133": 1.856, "Si127": 1.857}, "bond_angles_degrees": [105.3, 106.9, 107.3, 110.9, 112.5, 113.4], "iao_charge": -1.03, "iao_charge_in_the_clean_stack": -1.09}, {"atom": "C126", "bonds_angstrom": {"Si107": 1.767, "Si119": 1.777, "Si125": 1.787}, "bond_angles_degrees": [112.6, 113.9, 115.0], "iao_charge": -1.2, "iao_charge_in_the_clean_stack": -1.06}, {"atom": "C130", "bonds_angstrom": {"Si113": 1.77, "Si145": 1.798, "Si129": 1.803}, "bond_angles_degrees": [112.0, 115.2, 115.9], "iao_charge": -1.23, "iao_charge_in_the_clean_stack": -1.07}], "distances_across_the_defect_angstrom": {"C158–C140": 3.23, "C140–C130": 3.23, "C158–C126": 3.26, "C140–C126": 3.29, "C158–C130": 3.32, "C126–C130": 3.41}, "new_bonds_angstrom": {"C140–H248": 1.1}, "largest_move_of_a_host_atom_angstrom": {"within 5 Å": 0.16, "beyond": 0.13}, "localised_orbitals": [{"eV": 1.77, "spin": "both", "filling": 1.0, "share_on_the_near_atoms": 0.69, "largest_shares": {"C158": 0.22, "C126": 0.17, "C130": 0.08, "H248": 0.05}}, {"eV": 2.66, "spin": "both", "filling": 1.0, "share_on_the_near_atoms": 0.79, "largest_shares": {"C158": 0.33, "C126": 0.25}}, {"eV": 2.72, "spin": "both", "filling": 1.0, "share_on_the_near_atoms": 0.76, "largest_shares": {"C130": 0.44, "C126": 0.1}}], "included_correction_for_periodic_images_eV": 0.78}], "hydrogen's_vibrations_in_r²SCAN": {"charge": "+1", "stretches_with_only_that_bond's_atoms_moving_per_cm": [{"bond": "O205–H248", "length_angstrom": 0.974, "with_H": {"harmonic": 3540, "anharmonic_fundamental": 3290}, "with_D": {"harmonic": 2577, "anharmonic_fundamental": 2445}}], "harmonic_modes_of_its_H_with_all_other_atoms_held_per_cm": [585, 889, 3445], "their_zero_point_energy_eV": {"H": 0.305, "D": 0.216}}, "higher_forms_with_the_passivant": {"charge +2": {"r²SCAN": [{"eV_higher": 1.56, "net_spin_moment_mu_B": 1, "new_bonds_angstrom": {"C126–C130": 1.56, "C130–C140": 1.57, "C130–C158": 1.55, "O205–H248": 0.97}, "broken_bonds_angstrom": {"Si113–C130": 3.41, "Si129–C130": 3.43, "C130–Si145": 4.0}}, {"eV_higher": 1.97, "net_spin_moment_mu_B": 1, "new_bonds_angstrom": {"C126–C130": 1.55, "C130–C140": 1.57, "C130–C158": 1.54, "O230–H248": 0.98}, "broken_bonds_angstrom": {"Si113–C130": 3.41, "Si129–C130": 3.46, "C130–Si145": 3.89}}]}, "charge +1": {"r²SCAN": [{"eV_higher": 0.16, "net_spin_moment_mu_B": 0, "new_bonds_angstrom": {"C126–C130": 1.51, "C130–C140": 1.55, "C130–C158": 1.5, "O205–H248": 0.96}, "broken_bonds_angstrom": {"Si113–C130": 3.4, "Si129–C130": 3.62, "C130–Si145": 3.78, "C148–O205": 3.02}}, {"eV_higher": 0.92, "net_spin_moment_mu_B": 0, "new_bonds_angstrom": {"C126–C140": 1.63, "C130–C140": 1.68, "C140–C158": 1.6, "C140–H248": 1.08}, "broken_bonds_angstrom": {"Si127–C140": 3.33, "Si133–C140": 3.44, "C140–Si159": 3.32}}, {"eV_higher": 1.41, "net_spin_moment_mu_B": 0, "new_bonds_angstrom": {"C126–C158": 1.64, "C130–C158": 1.63, "C140–C158": 1.66, "C158–H248": 1.09}, "broken_bonds_angstrom": {"Si151–C158": 3.41, "Si157–C158": 3.62, "C158–Si185": 3.13}}, {"eV_higher": 1.69, "net_spin_moment_mu_B": 0, "new_bonds_angstrom": {"C126–C140": 1.51, "Si127–Si159": 2.57, "C130–C140": 1.56, "Si133–H248": 1.45, "C140–C158": 1.49}, "broken_bonds_angstrom": {"Si127–C140": 3.44, "Si133–C140": 3.65, "C140–Si159": 3.35}}, {"eV_higher": 1.93, "net_spin_moment_mu_B": 0, "new_bonds_angstrom": {"C126–C140": 1.54, "Si127–H248": 1.47, "C130–C140": 1.54, "C140–C158": 1.49}, "broken_bonds_angstrom": {"Si127–C140": 3.62, "Si133–C140": 3.47, "C140–Si159": 3.37}}, {"eV_higher": 2.19, "net_spin_moment_mu_B": 0, "new_bonds_angstrom": {"C126–C140": 1.53, "C130–C140": 1.55, "C140–C158": 1.52, "Si159–H248": 1.47}, "broken_bonds_angstrom": {"Si127–C140": 3.4, "Si133–C140": 3.4, "C140–Si159": 3.73}}, {"eV_higher": 2.26, "net_spin_moment_mu_B": 0, "new_bonds_angstrom": {"C158–H248": 1.09}}, {"eV_higher": 2.35, "net_spin_moment_mu_B": 0, "new_bonds_angstrom": {"C130–H248": 1.09}}, {"eV_higher": 2.44, "net_spin_moment_mu_B": 0, "new_bonds_angstrom": {"C140–H248": 1.09}}, {"eV_higher": 2.57, "net_spin_moment_mu_B": 0, "new_bonds_angstrom": {"Si113–Si145": 2.59, "C126–C130": 1.51, "C130–C140": 1.58, "C130–C158": 1.53, "O205–H248": 1.0}, "broken_bonds_angstrom": {"Si113–C130": 3.33, "Si129–C130": 3.37, "C130–Si145": 3.62}}, {"eV_higher": 3.04, "net_spin_moment_mu_B": 0, "new_bonds_angstrom": {"Si113–Si145": 2.62, "C126–C130": 1.53, "C130–C140": 1.61, "C130–C158": 1.55, "O230–H248": 0.98}, "broken_bonds_angstrom": {"Si113–C130": 3.31, "Si129–C130": 3.33, "C130–Si145": 3.59}}]}, "charge 0": {"r²SCAN": [{"eV_higher": 0.5, "net_spin_moment_mu_B": 1, "new_bonds_angstrom": {"C158–H248": 1.1}}, {"eV_higher": 0.56, "net_spin_moment_mu_B": 1, "new_bonds_angstrom": {"C126–H248": 1.1}}, {"eV_higher": 0.59, "net_spin_moment_mu_B": 1, "new_bonds_angstrom": {"C130–H248": 1.1}}, {"eV_higher": 0.77, "net_spin_moment_mu_B": 3, "new_bonds_angstrom": {"C130–H248": 1.11}}, {"eV_higher": 1.07, "net_spin_moment_mu_B": 1, "new_bonds_angstrom": {"C126–C140": 1.63, "Si127–Si159": 2.61, "C130–C140": 1.68, "C140–C158": 1.59, "C140–H248": 1.09}, "broken_bonds_angstrom": {"Si127–C140": 3.29, "Si133–C140": 3.39, "C140–Si159": 3.18}}, {"eV_higher": 2.19, "net_spin_moment_mu_B": 3, "new_bonds_angstrom": {"O205–H248": 1.02}}, {"eV_higher": 2.59, "net_spin_moment_mu_B": 3, "new_bonds_angstrom": {"O230–H248": 0.97}}]}, "charge −1": {"r²SCAN": [{"eV_higher": 0.04, "net_spin_moment_mu_B": 2, "new_bonds_angstrom": {"C140–H248": 1.09}}, {"eV_higher": 0.68, "net_spin_moment_mu_B": 0, "new_bonds_angstrom": {"Si113–Si145": 2.64, "C126–C130": 1.54, "C130–C140": 1.61, "C130–C158": 1.54, "O205–H248": 0.98}, "broken_bonds_angstrom": {"Si113–C130": 3.25, "Si129–C130": 3.42, "C130–Si145": 3.58, "C148–O205": 2.95}}, {"eV_higher": 0.75, "net_spin_moment_mu_B": 0, "new_bonds_angstrom": {"C126–H248": 1.1}}, {"eV_higher": 0.81, "net_spin_moment_mu_B": 0, "new_bonds_angstrom": {"C140–H248": 1.09}}, {"eV_higher": 2.23, "net_spin_moment_mu_B": 2, "new_bonds_angstrom": {"O242–H248": 1.05}}, {"eV_higher": 2.56, "net_spin_moment_mu_B": 2, "new_bonds_angstrom": {"O230–H248": 0.97}}]}, "charge −2": {"r²SCAN": [{"eV_higher": 0.03, "net_spin_moment_mu_B": 1, "new_bonds_angstrom": {"C158–H248": 1.1}}, {"eV_higher": 0.09, "net_spin_moment_mu_B": 1, "new_bonds_angstrom": {"C140–H248": 1.1}}, {"eV_higher": 2.24, "net_spin_moment_mu_B": 1, "new_bonds_angstrom": {"O242–H248": 1.04}}, {"eV_higher": 2.6, "net_spin_moment_mu_B": 1, "new_bonds_angstrom": {"O230–H248": 0.97}}]}, "charge −3": {"HSE06": [{"eV_higher": 0.07, "net_spin_moment_mu_B": 0, "new_bonds_angstrom": {"C130–H248": 1.11}}], "r²SCAN": [{"eV_higher": 0.07, "net_spin_moment_mu_B": 0, "new_bonds_angstrom": {"C130–H248": 1.11}}, {"eV_higher": 0.16, "net_spin_moment_mu_B": 0, "new_bonds_angstrom": {"C158–H248": 1.11}}, {"eV_higher": 0.3, "net_spin_moment_mu_B": 0, "new_bonds_angstrom": {"C126–H248": 1.11}}]}}, "charges_tried_and_not_held_with_the_passivant": {"HSE06": {"+3": "the charge or a change of bonds went elsewhere in the stack"}}, "run_times": ["r²SCAN relaxation in our DFT code, 62 runs (246 to 248 atoms): 31 to 352 s each on 16 vCPUs (AMD EPYC, Intel Xeon).", "search of the defect's forms with the learned potential PET-MAD, 6 runs (246 to 248 atoms): 215 to 766 s each on 16 vCPUs (AMD EPYC, Intel Xeon).", "r²SCAN single point with a search for lower states in our DFT code, 12 runs (246 to 248 atoms): 78 to 534 s each on 16 vCPUs (AMD EPYC).", "r²SCAN rough single points on the proposed forms in our DFT code, 15 runs (246 to 248 atoms): 19 to 87 s each on 16 vCPUs (AMD EPYC).", "relaxations with a learned potential, and not DFT, 32 runs (246 to 248 atoms): 4 to 19 s each on one shared H100.", "HSE06 relaxation in our DFT code (247 atoms): 183 s on 16 vCPUs (AMD EPYC).", "HSE06 single point with a search for lower states in our DFT code, 5 runs (246 to 248 atoms): 27 to 54 s each on one H200.", "HSE06 relaxation in our DFT code, 11 runs (246 to 248 atoms): 12 to 36 s each on one H200.", "HSE06 relaxation in our DFT code, 14 runs (246 to 248 atoms): 14 to 40 s each on one H100.", "HSE06 single point with a search for lower states in our DFT code, 11 runs (246 to 248 atoms): 27 to 61 s each on one H100.", "HISS single point with a search for lower states in our DFT code, 5 runs (246 to 247 atoms): 40 to 66 s each on one H200.", "HISS single point with a search for lower states in our DFT code, 8 runs (246 to 247 atoms): 42 to 86 s each on one H100.", "TASK single point with a search for lower states in our DFT code, 7 runs (246 to 247 atoms): 69 to 398 s each on 16 vCPUs (AMD EPYC, Intel Xeon).", "r²SCAN relaxation in our DFT code, 65 runs (247 atoms): 10 to 29 s each on one H100.", "r²SCAN single point with a search for lower states in our DFT code, 11 runs (247 atoms): 10 to 20 s each on one H100.", "TASK single point with a search for lower states in our DFT code, 6 runs (247 atoms): 10 to 20 s each on one H100.", "r²SCAN displacements of hydrogen in our DFT code (247 atoms): 534 s on 16 vCPUs (Intel Xeon)."]}